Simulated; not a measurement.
{"formula": "Pd3Tl", "space_group": "I4/mmm", "property": "Bader charges", "method": {"name": "r²SCAN, with Bader's analysis of the density", "program": "our DFT code", "known_error": "In our tests on over 100 crystals, our DFT code's and VASP's mean charges of an element differed by 0.01 e in the median, and by about 0.3 e at most, in perchlorates, where our DFT code's match a calculation with all the electrons."}, "notes": ["A Bader charge is not an oxidation state: in a salt it's usually smaller, and in an alloy it also counts how the atoms share the space.", "Our own script averages the atoms' charges, and gives any maximum of the density on a bond between two like atoms of a non-metal or metalloid to those atoms.", "Electrons between the atoms, as in an electride, count as an atom's unless the density has a maximum there.", "The values leave out spin–orbit coupling."], "caution": "The crystal's structure or ground state is in some doubt; see the notes after the results.", "values": {"mean_charges_e": {"Pd": -0.15, "Tl": 0.44}, "mean_basin_volumes_Å3": {"Pd": 16.2, "Tl": 17.4}}, "structure": {"cell": {"a": 4.174, "c": 7.585}, "sites": [["Pd", "2a", 0, 0, 0], ["Pd", "4d", 0, 0.5, 0.25], ["Tl", "2b", 0, 0, 0.5]], "relaxed_in": "r²SCAN", "starting_structure": "a calculated one from the Materials Project"}, "ground_state": {"method": "r²SCAN", "program": "our DFT code", "energy_above_hull_meV_per_atom": 6, "magnetic_order": "none"}, "notes_on_the_results": {"notes": ["The remaining notes are on the crystal's structure and ground state.", "The crystal lies 6 meV per atom above another structure of this formula, one from the Materials Project in space group I4/mmm too but with its atoms arranged differently."]}, "run_times": {"this_property": ["Our DFT code, r²SCAN single point with Bader charges (4 atoms, 3,456 k-points): 18 s on 4 vCPUs (AMD EPYC)."]}}